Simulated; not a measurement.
{"formula": "Na6H5F", "space_group": "C2/m", "property": "orbital make-up of the electronic states", "method": {"name": "r²SCAN, with Löwdin's projections of the states", "program": "our DFT code", "known_error": "In our tests on 61 crystals, our DFT code and VASP agreed within 0.05 eV on a centre and 1 point on a share nine times in ten, but another choice of orbitals often changes a share by 10 to 60% of itself, and typically moves a centre by 0.1 eV, or by 0.3 for an early metal's d and 0.7 for a metal's p."}, "notes": ["Our DFT code projects the states on free atoms' orbitals, made orthogonal by Löwdin's method, and our own script averages over energy, so counts and shares are approximate.", "A shell's centre is the mean energy of the middle 80% of its filled states, over all its element's atoms, and its marks are the means around their 10% and 90% points. Its count includes its share of the bonds, so a formally empty shell has one too.", "What a shell has below the lowest energy that is counted, as in the 2s bands of N, O and F, is left out, so its count can be short.", "Energies are from the valence-band top, and states are counted down to −12 eV. A shell may have gaps between its marks, so its centre is a mean and needn't be a level. Weight in a distant band can pull a mark far out, and the centre too.", "The shares of the highest filled and the lowest empty state are means over any states that are degenerate with them. Those within 0.3 eV can differ, since a flatter band nearby can outweigh that state.", "The remaining notes are on the crystal's structure and ground state.", "The gap in r²SCAN is typically 20 to 30% too narrow, by our tests."], "caution": "Some of these results are doubtful; see the notes after them.", "structure": {"cell": {"a": 5.822, "b": 10.082, "c": 5.822, "beta": 109.52}, "sites": [["Na", "4i", 0.2544, 0, 0.7454], ["Na", "8j", 0.2467, 0.336, 0.7485], ["H", "2a", 0, 0, 0], ["H", "4g", 0, 0.3338, 0], ["H", "4h", 0, 0.1668, 0.5], ["F", "2d", 0, 0.5, 0.5]], "relaxed_in": "r²SCAN", "starting_structure": "a calculated one from the Alexandria database"}, "values": {"filled_shells": {"H 1s": {"electrons_per_atom": 1.6, "centre_eV": -0.81, "lower_mark_eV": -2.0, "upper_mark_eV": -0.2}, "F 2p": {"electrons_per_atom": 5.8, "centre_eV": -3.84, "lower_mark_eV": -3.9, "upper_mark_eV": -3.5}}, "shares_within_0.3_eV_of_the_valence_band_top_percent": {"H 1s": 95, "the rest": 4}, "shares_within_0.3_eV_of_the_conduction_band_bottom_percent": {"H 1s": 4, "the rest": 96}, "shares_of_the_highest_filled_state_percent": {"H 1s": 97, "the rest": 3}, "shares_of_the_lowest_empty_state_percent": {"H 1s": 2, "the rest": 98}}, "ground_state": {"method": "r²SCAN", "program": "our DFT code", "energy_above_hull_meV_per_atom": 4, "magnetic_order": "none"}, "notes_on_the_results": {"notes": ["The rest of the states lies in shells that aren't named, such as most elements' outer s, or in no orbital, as between the atoms. At the conduction-band bottom it is so large that the named shells are a poor description. Most metals' empty p shells aren't projected on, so their neighbours' counts and shares take in part of that weight."]}, "run_times": {"this_property": ["Our DFT code, r²SCAN single point with density of states (12 atoms, 5×5×5 k-mesh, 1,440-point k-mesh for the density of states): 9 s on 16 vCPUs (AMD EPYC)."]}}